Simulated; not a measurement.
{"formula": "Y2AgIn", "space_group": "Fm-3m", "property": "electron–phonon coupling and superconductivity", "method": {"name": "Harmonic phonons and their coupling to the electrons by linear response in r²SCAN, without spin–orbit coupling, and then the isotropic Eliashberg equations, with an assumed μ* of 0.13, the conventional value (arXiv:cond-mat/9604124), which we take at the phonons' root mean square energy", "program": "dft", "known_error": "In our tests on 39 superconductors it gave 0.3 to 5.5 times the measured transition temperature, and typically 1.3 times, on 20 its λ was typically 1.5 times the value inferred from experiment, and a few metals that hardly superconduct, or don't, got transitions of up to 12 K."}, "notes": ["The mesh of phonons stands for a supercell 13 Å wide. The electrons' smearing of 0.4 eV, with which the phonons were calculated, can hide a weak charge-density wave. For the sums over the Fermi surface, the phonons and their coupling were interpolated onto a much denser mesh.", "A transition temperature of zero means that none was found down to 0.1 K."], "caution": "The crystal's structure or ground state is in some doubt; see the notes after the results.", "values": {"electron_phonon_coupling_lambda": 0.38, "lambda_by_the_element_that_moves": {"Y": 0.12, "Ag": 0.19, "In": 0.06}, "three_lowest_branches_share_of_lambda_percent": 59, "most_strongly_coupled_share_of_the_zone_that_gives_half_of_lambda_percent": 38, "superconducting_temperature_K": 0.0, "superconducting_temperature_at_other_mu_star_K": {"0.10": 0.21, "0.16": 0}, "superconducting_temperature_anisotropic_K": 0.0, "sommerfeld_coefficient_with_phonon_enhancement_mJ_per_K2_per_mol_of_formula_units": 8.0, "states_of_both_spins_at_fermi_level_per_eV_per_atom": 0.62, "plasma_energy_eV": 2.9, "root_mean_square_fermi_speed_1e6_m_per_s": 0.37, "coupling_weighted_logarithmic_mean_phonon_energy_meV": 7.3, "coupling_weighted_root_mean_square_phonon_energy_meV": 10, "lambda_times_mean_square_phonon_energy_meV2": 39, "phonon_energy_below_which_half_of_lambda_lies_meV": 5.9, "highest_phonon_energy_meV": 21}, "structure": {"cell": {"a": 7.409}, "sites": [["Y", "8c", 0.25, 0.25, 0.25], ["Ag", "4a", 0, 0, 0], ["In", "4b", 0.5, 0.5, 0.5]], "relaxed_in": "r²SCAN", "starting_structure": "a calculated one from the Open Quantum Materials Database"}, "ground_state": {"method": "r²SCAN", "program": "dft", "energy_above_hull_meV_per_atom": 0, "magnetic_order": "none"}, "notes_on_the_results": {"notes": ["With an eighth of the points on the mesh for the Fermi surface, λ comes out within 1%. The full mesh's density of states is within 3% of the converged one. The phonons' own mesh wasn't refined. At q = (0.5, 0.5, 0.5) in the reciprocal axes of the cell that is given, where a distortion would double the primitive cell, the phonons are merely interpolated, so an instability there could be missed.", "The remaining notes are on the crystal's structure and ground state.", "Learned potentials relaxed some other structures of this formula and put them higher, and DFT didn't calculate them, so one may still be lower."]}, "run_times": {"this_property": ["r²SCAN single point (4 atoms, 5×5×5 k-mesh): 4 s on 4 vCPUs (Intel Xeon).", "r²SCAN relaxation, 2 runs (4 atoms): 6 s (7×7×7 k-mesh, 3 steps) and 9 s (13×13×13 k-mesh, 2 steps) on 4 vCPUs (Intel Xeon).", "r²SCAN DFPT electron–phonon coupling with its ground state, Boltzmann resistivity and Eliashberg equations (4 atoms, 432 k-points, 16-point q-mesh, 8,192-point fine k- and q-mesh): 8.9 min on 16 vCPUs (Intel Xeon).", "Together these used 2.4 vCPU-hours."]}}